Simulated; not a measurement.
{"formula": "PtSnSi", "space_group": "R-3m", "property": "phonon-limited electrical resistivity", "method": {"name": "Harmonic phonons and their coupling to the electrons by linear response in PBEsol, with spin–orbit coupling, and then the Boltzmann equation, whose result our own script scales to the converged plasma energy", "program": "dft", "known_error": "In our tests on 16 heavy metals it gave 0.6 to 1.3 times the measured resistivities, and typically 0.85 times."}, "notes": ["The mesh of phonons stands for a supercell 13 Å wide. The electrons' smearing of 0.4 eV, with which the phonons were calculated, can hide a weak charge-density wave. For the sums over the Fermi surface, the phonons and their coupling were interpolated onto a much denser mesh.", "The resistivity that is given without an axis is the inverse of the conductivity's mean over directions, the mean free path is a mean too, and the plasma energy a root mean square.", "The wire is a square one along the best of three directions at right angles, whose walls scatter every electron diffusely. Wires in other directions may differ: in our two tests on cubic metals, they gave up to 7% more in NiAl, and about twice as much in ReO₃.", "In our tests on 19 superconductors, which were without spin–orbit coupling, λ in PBEsol missed the value inferred from experiment by a factor of 1.4 on average.", "It's in PBEsol since we don't run r²SCAN's linear response with spin–orbit coupling.", "The remaining notes are on the crystal's structure and ground state.", "r²SCAN puts grey tin, the reference for Sn, about 0.1 eV per atom too far below white tin, the metal (against the real difference in Mehl et al., arXiv:2010.07168). So a metal's formation energy can be about 0.1 eV too high for each Sn atom, as our fit to measured intermetallics also finds, with a wide scatter. That changes its energy above the hull only where elemental Sn is a competing phase."], "caution": "Some of these results are doubtful; see the notes after them.", "structure": {"cell": {"a": 3.932, "c": 26.638}, "sites": [["Pt", "6c", 0, 0, 0.1055], ["Sn", "6c", 0, 0, 0.377], ["Si", "6c", 0, 0, 0.1969]], "relaxed_in": "r²SCAN", "starting_structure": "a calculated one from the Alexandria database"}, "values": {"resistivity_300K_microohm_cm": 19, "resistivity_by_axis_300K_microohm_cm": {"a": 15, "c": 37}, "resistivity_rise_300K_percent_per_K": 0.35, "resistivity_77K_microohm_cm": 3.9, "resistivity_of_8nm_wire_along_best_of_three_axes_300K_microohm_cm": 24, "current_weighted_mean_free_path_300K_nm": 6.1, "drude_lifetime_300K_fs": 6.2, "electronic_thermal_conductivity_by_wiedemann_franz_300K_W_per_m_K": 39, "plasma_energy_eV": 6.5, "plasma_energy_by_axis_eV": {"a": 7.2, "c": 4.7}, "root_mean_square_fermi_speed_1e6_m_per_s": 0.91, "states_of_both_spins_at_fermi_level_per_eV_per_atom": 0.38, "electron_phonon_coupling_lambda": 0.67, "transport_electron_phonon_coupling": 0.68, "phonon_energy_below_which_half_of_the_transport_coupling_lies_meV": 8.1, "phonon_energy_below_which_half_of_the_resistivity_at_77K_lies_meV": 7.0}, "ground_state": {"method": "r²SCAN", "program": "dft", "energy_above_hull_meV_per_atom": 32, "magnetic_order": "none"}, "notes_on_the_results": {"notes": ["The values aren't for the structure given, but for the one to which it relaxes again in PBEsol without spin–orbit coupling, where its volume is 1.3% smaller.", "In μΩ cm, the resistivity is 1207 times the transport coupling, λ_tr, over the square of the plasma energy in eV, times 0.97 for how fully 300 K excites the phonons, and times 0.99 for the rest: the current favours the states that scatter least, and the bands change within kT of the Fermi level. The rise with temperature and the value at 77 K are by Ziman's formula, which at 77 K lay 10 to 80% above the full Boltzmann equation in our tests.", "The mean free path isn't scaled to the converged plasma energy, and its convergence with the mesh for the Fermi surface wasn't checked. With an eighth of the points on the mesh for the Fermi surface, the resistivity comes out within 1%, and the wire's differs by under 1%. The full mesh's density of states is within 3% of the converged one. The phonons' own mesh wasn't refined. At q = (0, 0, 1.5) and q = (0.5, 0, 0.5) in the reciprocal axes of the cell that is given, where a distortion would double the primitive cell, the phonons are merely interpolated, so an instability there could be missed."]}, "run_times": {"this_property": ["PBEsol single point, 2 runs (6 atoms): 5 s (100 k-points) and 6 s (800 k-points) on 4 vCPUs (Intel Xeon).", "PBEsol relaxation, 2 runs (6 atoms): 13 s (392 k-points, 6 steps) and 15 s (800 k-points, 4 steps) on 4 vCPUs (Intel Xeon).", "PBEsol+SOC DFPT electron–phonon coupling with its ground state, Boltzmann resistivity and Eliashberg equations (6 atoms, 432 k-points, 16-point q-mesh, 8,192-point fine k- and q-mesh): 14 min on 60 vCPUs (Intel Xeon).", "Together these used 14 vCPU-hours."]}}